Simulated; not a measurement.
{"formula": "Ba2Ge", "space_group": "Pnma", "property": "Seebeck coefficient against doping and temperature", "of": {"carriers": "electrons"}, "method": {"name": "Boltzmann equation at a constant relaxation time, on r²SCAN's bands with spin–orbit coupling", "program": "The DFT code and BoltzTraP2 26.3.1", "known_error": "In our tests on 18 doped crystals with gaps under 1 eV in r²SCAN, it missed 76 measured coefficients by 24 μV/K in the median, and nine in ten by under 100. Our checks add no k-points between the lines that a note describes, so a value can occasionally be off by several times what they show, above all where many bands cross near an edge, as in a supercell."}, "notes": ["The undoped values hang on the gap, and the coefficient above all on the assumption that electrons and holes have the same relaxation time.", "Each mass is that of one parabolic band with as many electrons and the same conductivity or Seebeck coefficient. Those are of the electrons alone, and count the undoped crystal's own among them.", "The values without an axis are for grains of all orientations side by side.", "While one sign of carrier conducts, the coefficient depends on how the relaxation time changes with energy, and not on its length. The second set of values has scattering in proportion to the density of states, which in doped crystals missed measurements by more, nearly always falling short, and sometimes had the wrong sign.", "Doping only moves the Fermi level in the static crystal's bands, which is crude at 10²¹ per cm³. Phonon drag and polarons are left out, and whether the crystal can be so doped or so heated isn't calculated."], "caution": "Some of these results are doubtful; see the notes after them.", "values": {"net_doping_per_cm3": [1e+18, 1e+19, 1e+20, 1e+21], "seebeck_coefficient_microvolt_per_K": {"300 K": [-318, -170, -59, null], "600 K": [-51, -188, -116, -61], "900 K": [-41, -86, -158, -90]}, "seebeck_coefficient_with_scattering_by_density_of_states_microvolt_per_K": {"300 K": [-276, -112, -16, null], "600 K": [-131, -155, -47, 31], "900 K": [-102, -110, -75, 21]}, "seebeck_coefficient_by_axis_microvolt_per_K": {"a": {"300 K": [-329, -162, -50, null], "600 K": [-126, -202, -106, -96], "900 K": [-74, -113, -160, -131]}, "b": {"300 K": [-301, -166, -57, null], "600 K": [3, -162, -111, -35], "900 K": [-4, -50, -142, -55]}, "c": {"300 K": [-350, -197, -76, null], "600 K": [-93, -228, -139, null], "900 K": [null, null, -181, null]}}, "conductivity_over_relaxation_time_1e18_per_ohm_m_s": {"300 K": [0.088, 0.76, 5.3, null], "600 K": [0.49, 0.78, 4.9, 27], "900 K": [1.6, 1.7, 4.5, 24]}, "conductivity_over_relaxation_time_by_axis_1e18_per_ohm_m_s": {"a": {"300 K": [0.093, 0.8, 4.7, null], "600 K": [0.4, 0.74, 4.3, 26], "900 K": [1.3, 1.5, 4.0, 25]}, "b": {"300 K": [0.13, 1.1, 7.2, null], "600 K": [0.78, 1.1, 6.6, 29], "900 K": [2.4, 2.5, 5.9, 26]}, "c": {"300 K": [0.04, 0.38, 3.9, null], "600 K": [0.28, 0.47, 3.8, 25], "900 K": [1.1, 1.2, 3.6, 22]}}, "undoped_seebeck_coefficient_microvolt_per_K": {"300 K": -47, "600 K": -20, "900 K": -36}, "undoped_seebeck_coefficient_with_scattering_by_density_of_states_microvolt_per_K": {"300 K": -222, "600 K": -119, "900 K": -100}, "undoped_seebeck_coefficient_by_axis_microvolt_per_K": {"a": {"300 K": -240, "600 K": -102, "900 K": -69}, "b": {"300 K": 54, "600 K": 34, "900 K": 2}, "c": {"300 K": -95, "600 K": -60, "900 K": null}}, "undoped_conductivity_over_relaxation_time_1e18_per_ohm_m_s": {"300 K": 0.03, "600 K": 0.48, "900 K": 1.6}, "undoped_conductivity_over_relaxation_time_by_axis_1e18_per_ohm_m_s": {"a": {"300 K": 0.024, "600 K": 0.38, "900 K": 1.3}, "b": {"300 K": 0.053, "600 K": 0.78, "900 K": 2.4}, "c": {"300 K": 0.013, "600 K": 0.27, "900 K": 1.1}}, "undoped_carriers_of_each_sign_per_cm3": {"300 K": 2.1e+17, "600 K": 4.4e+18, "900 K": 2e+19}, "fermi_level_above_the_conduction_band_bottom_eV": {"300 K": [-0.04, 0.03, 0.18, null], "600 K": [-0.06, -0.01, 0.15, 0.48], "900 K": [-0.04, -0.02, 0.12, 0.44]}, "conductivity_mass_in_electron_masses": {"300 K": [0.34, 0.37, 0.54, null], "600 K": [0.45, 0.46, 0.58, 1.1], "900 K": [0.57, 0.57, 0.65, 1.2]}, "seebeck_mass_in_electron_masses": {"300 K": [0.33, 0.34, 0.43, null], "600 K": [0.39, 0.39, 0.47, 1.0], "900 K": [0.47, 0.48, 0.54, 1.1]}, "highest_power_factor_over_relaxation_time_1e10_W_per_m_K2_s": {"300 K": null, "600 K": 9.9, "900 K": 20}, "doping_at_that_power_factor_per_cm3": {"300 K": null, "600 K": 1e+21, "900 K": 1e+21}, "seebeck_coefficient_at_that_power_factor_microvolt_per_K": {"300 K": null, "600 K": -61, "900 K": -90}, "with_a_coefficient_of_at_least_100_microvolt_per_K": {"highest_power_factor_over_relaxation_time_1e10_W_per_m_K2_s": {"600 K": 6.7, "900 K": 17}, "doping_at_that_power_factor_per_cm3": {"600 K": 1e+20, "900 K": 6e+20}, "seebeck_coefficient_at_that_power_factor_microvolt_per_K": {"600 K": -100, "900 K": -100}}, "gap_of_these_bands_eV": 0.19}, "structure": {"cell": {"a": 8.485, "b": 5.443, "c": 10.143}, "sites": [["Ba", "4c", 0.0173, 0.25, 0.1716], ["Ba", "4c", 0.1466, 0.25, 0.5846], ["Ge", "4c", 0.2491, 0.25, 0.9017]], "relaxed_in": "r²SCAN", "starting_structure": "a measured one from the Crystallography Open Database"}, "ground_state": {"method": "r²SCAN", "program": "dft", "energy_above_hull_meV_per_atom": 0, "magnetic_order": "none"}, "notes_on_the_results": {"notes": ["The undoped crystal's own electrons and holes change the coefficient by 10 μV/K or more up to 10¹⁸ per cm³ at 300 K, up to 10¹⁹ at 600 K and up to 10²⁰ at 900 K, and the second set's often at heavier doping and lower temperature too. Those values hang on the gap, and on giving electrons and holes the same relaxation time. r²SCAN usually makes a gap too narrow. HSE06 gives these bands a gap of 0.33 eV.", "The bands have a gap of 0.19 eV, against a gap of 0.19 eV without spin–orbit coupling.", "Within 0.3 eV of their bottom, the conduction bands have minima at Γ (one valley).", "The sums count the calculated bands' states within 1.2 eV of the band edges, with BoltzTraP2's limit on the Fermi function's argument (fd._FD_XMAX) set to 60. For the second set, our script finds the mean squared velocity at each energy in bins of 0.005 meV, on up to eight randomly shifted k-meshes.", "BoltzTraP2 interpolated the bands from 307 k-points that symmetry leaves distinct, and misses further points near the edges by about 2 meV. The crystal's lattice planes lie up to 10.1 Å apart, so each k-point near a band edge was put on a line of 12 across the zone, at right angles to those planes. As a check, the sums were repeated with lines of half as many, and with a Fourier series that is smoother from one line to the next, and on a coarser mesh of the interpolated bands, each time with other random shifts. That changes the given tables of Seebeck coefficients and conductivities by 5% or less, with a coefficient's size taken as at least 86 μV/K and at most 500. Any that it changes by over 5%, or doesn't give, is null, as is an axis's coefficient wherever its conductivity is. So is any mass or power factor that rests on one, or itself changes by over 10%, or whose best doping isn't settled.", "A Seebeck coefficient is also null where the Fermi level would lie over 0.5 eV beyond the gap, which wasn't calculated.", "The highest power factor is sought among the dopings of 10¹⁷ to 10²¹ per cm³ that give the coefficient the carriers' own sign, and leave the Fermi level within 0.5 eV of the gap. At 600 and 900 K it is still rising at one of those limits. At 600 and 900 K its coefficient is under 100 μV/K in size, so the carriers' own conduction of heat would leave a poor thermoelectric.", "The remaining notes are on the crystal's structure and ground state.", "In r²SCAN, a gap as narrow as this crystal's is often half the real one, or less."]}, "run_times": {"this_property": ["r²SCAN+SOC single point with band energies, 5 runs (12 atoms, 54 k-points): from 21 s (bands at 4 k-points) to 1.8 min (bands at 204 k-points) on 16 vCPUs, summing to 4.3 min.", "BoltzTraP2, band interpolation and Boltzmann transport, 4 runs (12 atoms, 17 bands): from 22 s (199 irreducible k-points) to 44 s (307 irreducible k-points) on 4 vCPUs (AMD EPYC), summing to 1.9 min.", "BoltzTraP2, band interpolation and search for valleys (12 atoms, 17 bands, 109 irreducible k-points): 4 s on 4 vCPUs (AMD EPYC).", "Together these used 77 vCPU-minutes."]}}